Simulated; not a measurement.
{"formula": "MgCu4Au", "space_group": "F-43m", "property": "plasma frequency and Fermi velocity", "method": {"name": "r²SCAN", "program": "The DFT code and BoltzTraP2 26.3.1", "known_error": "In our tests on 28 metals, its plasma frequencies missed the measured ones by 13% in the median and were mostly too high, most of all in the magnets Fe and FeSn, at 1.7 and 2.6 times the measured."}, "notes": ["BoltzTraP2 interpolated the bands from 220 irreducible k-points. The sums over the Fermi surface are at 300 K, without spin–orbit coupling. The plasma frequency is Drude's, unscreened. All electrons are taken to have one mean free path λ, which isn't calculated. Correlations that make electrons heavier are left out."], "structure": {"cell": {"a": 6.879}, "sites": [["Mg", "4a", 0, 0, 0], ["Cu", "16e", 0.625, 0.625, 0.625], ["Au", "4c", 0.25, 0.25, 0.25]], "relaxed_in": "r²SCAN", "starting_structure": "a calculated one from the Alexandria database"}, "values": {"plasma_frequency_eV": 6.29, "rms_fermi_velocity_1e5_m_per_s": 8.07, "resistivity_times_mean_free_path_1e-16_ohm_m2": 10.8}, "ground_state": {"method": "r²SCAN", "program": "dft", "energy_above_hull_meV_per_atom": 65, "magnetic_order": "none"}, "notes_on_the_results": {"notes": ["On their own k-mesh, these sums have 0.32 states per eV and atom at the Fermi level."]}, "run_times": {"this_property": ["r²SCAN single point with band energies, 5 runs (6 atoms, 8×8×8 k-mesh): from 9 s (bands at 45 k-points) to 32 s (bands at 320 k-points) on 4 vCPUs (AMD EPYC), summing to 1.8 min.", "BoltzTraP2, band interpolation and Boltzmann transport, 3 runs (6 atoms, 4 bands): from 9 s (45 irreducible k-points) to 12 s (220 irreducible k-points) on 4 vCPUs (AMD EPYC), summing to 33 s.", "Together these used 9.5 vCPU-minutes."]}}